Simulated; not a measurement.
{"formula": "BaBi2O6", "space_group": "P-31m", "property": "shifts of the vibrations at Γ with pressure", "method": {"name": "harmonic modes at Γ, from force constants by perturbation theory in r²SCAN, in cells with 2% less and more volume, with the shape and atoms relaxed", "program": "The DFT code, with our own scripts for the modes and their slopes", "known_error": "In our tests on 14 insulators without moments, half of 62 measured slopes, all under 10 cm⁻¹ per GPa, were met within 0.4, and nine in ten within 1.1."}, "notes": ["A Grüneisen parameter is −d ln ν/d ln V, and a slope is that times the frequency over the bulk modulus, both at zero pressure and 0 K.", "In our tests, two codes' Grüneisen parameters differed by up to 0.15 for lines above 170 cm⁻¹, and mostly by up to 0.4 for those from 90 to 150, and none under 90 was compared. For a line near 90 cm⁻¹ that pressure softens fast, they were −5.9 and −4.4.", "Polar modes are taken at their transverse frequencies.", "The vibrations are calculated without spin–orbit coupling, which can shift them with such heavy atoms.", "The remaining notes are on the crystal's structure and ground state.", "The gap in r²SCAN is typically 20 to 30% too narrow, by our tests."], "caution": "The crystal's structure or ground state is in some doubt; see the notes after the results.", "values": {"highest_mode_slope_cm-1_per_GPa": 6.1, "highest_mode_gruneisen_parameter": 0.74, "least_gruneisen_parameter_of_modes_from_50_cm-1": -0.5, "modes": [{"frequency_cm-1": 86, "symmetry": "Eu", "allowed_in": "infrared", "gruneisen_parameter": 3.6, "slope_cm-1_per_GPa": 4.4, "kinetic_energy_and_motion": "Ba 79%, Bi 17%"}, {"frequency_cm-1": 90, "symmetry": "A2g", "allowed_in": "neither Raman nor infrared", "gruneisen_parameter": -0.5, "slope_cm-1_per_GPa": -0.7, "kinetic_energy_and_motion": "Bi 96%"}, {"frequency_cm-1": 98, "symmetry": "A2u", "allowed_in": "infrared", "gruneisen_parameter": 0.4, "slope_cm-1_per_GPa": 0.5, "kinetic_energy_and_motion": "Ba 69%, O 21%"}, {"frequency_cm-1": 159, "symmetry": "Eg", "allowed_in": "Raman", "gruneisen_parameter": -0.4, "slope_cm-1_per_GPa": -0.9, "kinetic_energy_and_motion": "O 92%"}, {"frequency_cm-1": 204, "symmetry": "A2u", "allowed_in": "infrared", "gruneisen_parameter": 0.83, "slope_cm-1_per_GPa": 2.4, "kinetic_energy_and_motion": "O 81%"}, {"frequency_cm-1": 214, "symmetry": "Eg", "allowed_in": "Raman", "gruneisen_parameter": 0.63, "slope_cm-1_per_GPa": 1.9, "kinetic_energy_and_motion": "Bi 89%"}, {"frequency_cm-1": 233, "symmetry": "Eu", "allowed_in": "infrared", "gruneisen_parameter": -0.1, "slope_cm-1_per_GPa": -0.3, "kinetic_energy_and_motion": "O 90%"}, {"frequency_cm-1": 237, "symmetry": "A1g", "allowed_in": "Raman", "gruneisen_parameter": 0.13, "slope_cm-1_per_GPa": 0.4, "kinetic_energy_and_motion": "O 100%"}, {"frequency_cm-1": 415, "symmetry": "Eg", "allowed_in": "Raman", "gruneisen_parameter": 0.76, "slope_cm-1_per_GPa": 4.5, "kinetic_energy_and_motion": "O 100%; stretches Bi–O"}, {"frequency_cm-1": 434, "symmetry": "Eu", "allowed_in": "infrared", "gruneisen_parameter": 0.96, "slope_cm-1_per_GPa": 6.0, "kinetic_energy_and_motion": "O 91%; stretches Bi–O"}, {"frequency_cm-1": 470, "symmetry": "Eu", "allowed_in": "infrared", "gruneisen_parameter": 0.87, "slope_cm-1_per_GPa": 5.8, "kinetic_energy_and_motion": "O 100%; stretches Bi–O"}, {"frequency_cm-1": 483, "symmetry": "A2u", "allowed_in": "infrared", "gruneisen_parameter": 0.75, "slope_cm-1_per_GPa": 5.2, "kinetic_energy_and_motion": "O 83%, Bi 17%; stretches Bi–O"}, {"frequency_cm-1": 502, "symmetry": "A2g", "allowed_in": "neither Raman nor infrared", "gruneisen_parameter": 0.81, "slope_cm-1_per_GPa": 5.8, "kinetic_energy_and_motion": "O 96%; stretches Bi–O"}, {"frequency_cm-1": 562, "symmetry": "Eg", "allowed_in": "Raman", "gruneisen_parameter": 0.81, "slope_cm-1_per_GPa": 6.5, "kinetic_energy_and_motion": "O 98%; stretches Bi–O"}, {"frequency_cm-1": 568, "symmetry": "A1u", "allowed_in": "neither Raman nor infrared", "gruneisen_parameter": 0.72, "slope_cm-1_per_GPa": 5.8, "kinetic_energy_and_motion": "O 100%; stretches Bi–O"}, {"frequency_cm-1": 574, "symmetry": "A1g", "allowed_in": "Raman", "gruneisen_parameter": 0.74, "slope_cm-1_per_GPa": 6.1, "kinetic_energy_and_motion": "O 100%; stretches Bi–O"}], "bulk_modulus_GPa": 70, "percent_change_of_axes_for_1_percent_of_volume": {"a": 0.16, "c": 0.67}}, "structure": {"cell": {"a": 5.606, "c": 5.779}, "sites": [["Ba", "1a", 0, 0, 0], ["Bi", "2d", "1/3", "2/3", 0.5], ["O", "6k", 0.3805, 0, 0.295]], "relaxed_in": "r²SCAN", "starting_structure": "a calculated one, made by putting other elements into a structure from the Materials Project or the Crystallography Open Database and relaxing it with the learned potential PET-OMat"}, "ground_state": {"method": "r²SCAN", "program": "dft", "energy_above_hull_meV_per_atom": 0, "magnetic_order": "none"}, "notes_on_the_results": {"notes": ["A separate calculation of its harmonic spectrum, by frozen waves, found no imaginary mode at its own wavevectors.", "The remaining notes are on the crystal's structure and ground state.", "Learned potentials relaxed some other structures of this formula and put them higher, and DFT didn't calculate them, so one may still be lower."]}, "run_times": {"this_property": ["r²SCAN relaxation in a fixed cell, 5 runs (9 atoms, 7×7×7 k-mesh): from 6 s (1 step) to 10 s (4 steps) on 16 vCPUs (AMD EPYC), summing to 39 s.", "r²SCAN DFPT Γ-point phonons with their ground state, 3 runs (9 atoms, 5×5×5 k-mesh): 16 to 17 s each on 16 vCPUs (AMD EPYC), summing to 50 s.", "Together these used 24 vCPU-minutes."]}}